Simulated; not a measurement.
{"formula": "Li3Tm3ZrS8", "space_group": "R-3m", "property": "Bader charges", "method": {"name": "r²SCAN, with Bader's analysis of the density", "program": "our DFT code", "known_error": "In our tests on ten compounds of lanthanides with 4f in the core, our DFT code's charge on the lanthanide was 0.03 to 0.08 e higher than VASP's, and no other element's differed by more."}, "notes": ["Sites are numbered by element in the order of the structure's list, and are given only where an element's atoms differ by 0.05 e or more.", "A Bader charge is not an oxidation state: in a salt it's usually smaller, and in an alloy it also counts how the atoms share the space.", "Our own script averages the atoms' charges, and gives any maximum of the density on a bond between two like atoms of a non-metal or metalloid to those atoms.", "The remaining notes are on the crystal's structure and ground state.", "Tm is calculated as trivalent, with its 4f electrons held in the core, so their moment and levels are left out. Its PAW file is pslibrary's, regenerated with an added f projector that was set by agreement with VASP.", "Tm's empty 4f level may really lie below the conduction band, and narrow the gap.", "The gap in r²SCAN is typically 20 to 30% too narrow, by our tests."], "values": {"mean_charges_e": {"Li": 0.91, "Tm": 1.97, "Zr": 2.23, "S": -1.36}, "charges_of_unlike_sites_e": {"S1": -1.43, "S2": -1.34}, "mean_basin_volumes_Å3": {"Li": 3.9, "Tm": 14.1, "Zr": 12.3, "S": 30.6}}, "structure": {"cell": {"a": 7.653, "c": 18.418}, "sites": [["Li", "9d", 0.5, 0, 0.5], ["Tm", "9e", 0.5, 0, 0], ["Zr", "3a", 0, 0, 0], ["S", "6c", 0, 0, 0.251], ["S", "18h", 0.1602, 0.8398, 0.0798]], "relaxed_in": "r²SCAN", "starting_structure": "a calculated one from the Alexandria database"}, "ground_state": {"method": "r²SCAN", "program": "our DFT code", "energy_above_hull_meV_per_atom": 1, "magnetic_order_without_4f_moments": "none"}, "run_times": {"this_property": ["Our DFT code, r²SCAN single point with Bader charges (15 atoms, 5×5×5 k-mesh): 33 s on 4 vCPUs (Intel Xeon)."]}}